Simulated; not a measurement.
{"formula": "Mg2CrTi3S8", "space_group": "R-3m", "property": "Bader charges", "method": {"name": "r²SCAN, with Bader's analysis of the density", "program": "our DFT code", "known_error": "In our tests on over 100 crystals, our DFT code's and VASP's mean charges of an element differed by 0.01 e in the median, and by about 0.3 e at most, in perchlorates, where our DFT code's match a calculation with all the electrons."}, "notes": ["A Bader charge is not an oxidation state: in a salt it's usually smaller, and in an alloy it also counts how the atoms share the space.", "Our own script averages the atoms' charges, and gives any maximum of the density on a bond between two like atoms of a non-metal or metalloid to those atoms.", "Electrons between the atoms, as in an electride, count as an atom's unless the density has a maximum there.", "The remaining notes are on the crystal's structure and ground state.", "Without a U, r²SCAN can turn an insulating sulfide or selenide with moments into a metal, as r²SCAN did GaV₄S₈ in our tests, though most such metals had no gap in HSE06 either.", "r²SCAN can give a metal moments that are too large, or that the real one lacks, and can choose the wrong order."], "caution": "The crystal's structure or ground state is in some doubt; see the notes after the results.", "structure": {"cell": {"a": 7.257, "c": 18.107}, "sites": [["Mg", "6c", 0, 0, 0.3747], ["Cr", "3a", 0, 0, 0], ["Ti", "9d", 0.5, 0, 0.5], ["S", "6c", 0, 0, 0.2412], ["S", "18h", 0.1518, 0.8482, 0.0853]], "relaxed_in": "r²SCAN", "starting_structure": "a calculated one from the Materials Project"}, "values": {"mean_charges_e": {"Mg": 1.67, "Cr": 1.41, "Ti": 1.76, "S": -1.25}, "mean_basin_volumes_Å3": {"Mg": 6.3, "Cr": 10.2, "Ti": 9.8, "S": 27.9}}, "ground_state": {"method": "r²SCAN", "program": "our DFT code", "energy_above_hull_meV_per_atom": 61, "magnetic_order": "ferromagnetic", "kind_of_order_is_decided_in_this_method": false}, "notes_on_the_results": {"notes": ["The remaining notes are on the crystal's structure and ground state.", "The magnetic order is undecided, since the lowest states are too close to rank with confidence."]}, "run_times": {"this_property": ["Our DFT code, r²SCAN single point with Bader charges (14 atoms, 400 k-points, spin-polarised): 27 s on 16 vCPUs (AMD EPYC)."]}}